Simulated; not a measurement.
{"formula": "Ba2LaZn6", "space_group": "P6/mmm", "property": "relaxed structure and formation energy", "method": {"name": "r²SCAN", "program": "dft", "known_error": "On alloys and other crystals with few anions or none in our tests, it missed measured formation enthalpies by 0.05 eV per atom and volumes by 1.5% on average. Its competing phases and elements may have used any of our builds. Put on one zero, their energies agreed within 0.13 meV per atom in nine of ten, but about one magnetic run in fifty ended in another state."}, "notes": ["The hull is built from a list of measured and predicted phases of these elements, in the same method. Most of those were relaxed by a learned potential and then loosely by DFT, which in a few left the potential's cell as it was.", "The states at the Fermi level are averaged over about 0.1 eV.", "The formation energy is relative to bcc Ba, double hcp La and hcp Zn.", "Our list of phases has no other structure of this formula, so none was compared."], "values": {"formation_energy_eV_per_atom": -0.214, "energy_above_hull_meV_per_atom": 78, "cohesive_energy_eV_per_atom": 2.08, "band_gap_eV": 0.0, "states_at_fermi_level_per_eV_per_atom": 1.06, "unenhanced_sommerfeld_coefficient_mJ_per_K2_per_mol_of_atoms": 2.51, "density_g_per_cm3": 5.68, "volume_Å3_per_atom": 26.17, "magnetic_order": "none", "dimensions_of_bonding": 3, "is_polar": false, "nearest_neighbours_Å": {"Zn–Zn": 2.62, "La–Zn": 3.35, "Ba–Zn": 3.43}, "neighbours": {"Ba": "12 Zn at 3.43 Å", "La": "12 Zn at 3.35 Å", "Zn": "3 Zn (2 at 2.62 and 1 at 2.82 Å), 2 La at 3.35 Å and 4 Ba at 3.43 Å"}, "lowest_mixture_of_other_formulas": [{"formula": "LaZn4", "space_group": "Cmcm", "share_of_atoms": 0.556, "formation_energy_eV_per_atom": -0.372, "structure_is_from": "the Materials Project"}, {"formula": "Ba2Zn3", "space_group": "Immm", "share_of_atoms": 0.278, "formation_energy_eV_per_atom": -0.215, "structure_is_from": "Alexandria"}, {"formula": "Ba2Zn", "space_group": "I4/mmm", "share_of_atoms": 0.167, "formation_energy_eV_per_atom": -0.149, "structure_is_from": "the Materials Project"}], "energy_above_that_mixture_meV_per_atom": 78}, "structure": {"cell": {"a": 8.05, "c": 4.196}, "sites": [["Ba", "2c", "1/3", "2/3", 0], ["La", "1a", 0, 0, 0], ["Zn", "6k", 0.325, 0, 0.5]], "relaxed_in": "r²SCAN", "before_relaxation": {"source": "a calculated one from the Alexandria database", "space_group": "P6/mmm", "cell": {"a": 8.273, "c": 3.986}, "sites": [["Ba", "2c", "1/3", "2/3", 0], ["La", "1a", 0, 0, 0], ["Zn", "6k", 0.3242, 0, 0.5]]}}, "notes_on_the_results": {"notes": ["DFT reaches this structure both by itself and after a learned potential has taken the relaxation's first steps. No distortion of lower symmetry was looked for, except any that an order of spins or orbitals brings, so the crystal may be unstable against one.", "No lower state came from starting with parallel spins. The first, coarse run had moments, which died in the relaxation."]}, "run_times": {"relaxation_and_ground_state": ["The learned potential PET-MAD, first guess at the structure, which DFT may not use (9 atoms): 12 s on 4 vCPUs (AMD EPYC).", "r²SCAN single point, 6 runs (9 atoms): from 9 s (225 k-points, light settings) to 21 s (54 k-points, spin-polarised) on 4 vCPUs (AMD EPYC), summing to 94 s.", "r²SCAN relaxation, 2 runs (9 atoms, 225 k-points, spin-polarised): 13 s (5 steps) and 17 s (6 steps) on 16 vCPUs (AMD EPYC).", "r²SCAN relaxation, 2 runs (9 atoms): 10 s (112 k-points, 4 steps) and 20 s (225 k-points, 6 steps) on 4 vCPUs (AMD EPYC).", "r²SCAN single point with band energies (9 atoms, 250 k-points, bands at 98 k-points): 8 s on 16 vCPUs (AMD EPYC).", "Together these used 19 vCPU-minutes."]}}